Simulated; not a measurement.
{"formula": "K2(ClF4)(HF2)", "space_group": "P-1", "property": "effective masses", "method": {"name": "r²SCAN without spin–orbit coupling or phonons, as the bare bands' conductivity masses, averaged over each edge's carriers at 300 K", "program": "The DFT code and BoltzTraP2 26.3.1"}, "notes": ["A carrier's mass is the harmonic mean over directions.", "The distance to the next band is the least at one k-point, among the states within 0.1 eV of the edge.", "A density-of-states mass gives the effective density of states at 300 K, and can lie under the conductivity mass where a band isn't parabolic.", "Values are capped at 50 mₑ. A heavier mass is only rough, and the interpolation's noise can make it far too light.", "Coordinates of k are in the reciprocal axes of the conventional cell.", "The remaining notes are on the crystal's structure and ground state.", "The gap of a halide in r²SCAN is typically 25 to 35% too narrow, by our tests."], "caution": "Some of these results are doubtful; see the notes after them.", "structure": {"cell": {"a": 5.405, "b": 5.147, "c": 7.109, "alpha": 93.12, "beta": 110.97, "gamma": 121.22}, "sites": [["K", "2i", 0.4323, 0.711, 0.1894], ["H", "1a", 0, 0, 0], ["Cl", "1g", 0, 0.5, 0.5], ["F", "2i", 0.1155, 0.9047, 0.9398], ["F", "2i", 0.0668, 0.3574, 0.7291], ["F", "2i", 0.4295, 0.7197, 0.5764]], "relaxed_in": "r²SCAN", "starting_structure": "a calculated one from the Alexandria database"}, "values": {"electron_mass_mₑ": 15, "electron_masses_by_direction_mₑ": {"at 23° from [110]": 7.3, "at 17° from [111]": 18, "at 11° from [1−10]": "over 50"}, "electron_density_of_states_mass_mₑ": 14, "effective_density_of_conduction_states_at_300_K_per_cm3": 1.3e+21, "conduction_bottom_at": "zone-boundary point k = (0.5, 0, −0.5)", "distance_to_the_next_conduction_band_eV": 0.08, "hole_mass_mₑ": 9.9, "hole_masses_by_direction_mₑ": {"at 20° from a": 6.8, "along [111]": 11, "at 22° from b": 15}, "hole_density_of_states_mass_mₑ": 8.2, "effective_density_of_valence_states_at_300_K_per_cm3": 5.8e+20, "valence_top_at": "zone-boundary point k = (0, 0, 0.5)", "distance_to_the_next_valence_band_eV": 0.51}, "ground_state": {"method": "r²SCAN", "program": "dft", "energy_above_hull_meV_per_atom": 25, "magnetic_order": "none"}, "notes_on_the_results": {"notes": ["Electrons, whose edge lies at the zone-boundary point k = (0.5, 0, −0.5): 7.28 mₑ at 23° from [110], 17.7 at 17° from [111] and 110 at 11° from [1−10], with a harmonic mean of 14.8. Their density-of-states mass, with all bands and valleys, is 13.6 mₑ. At the edge's own wavevector, the next band lies 0.32 eV higher. Among the states within 0.1 eV of the edge, that vertical distance falls to about 0.08 eV.", "The remaining notes are on the crystal's structure and ground state.", "The crystal's relaxation moved far from the starting structure."], "on_the_method": {"known_error": "We have no test on bands as narrow as its electrons' and holes', whose masses depend strongly on the functional, and whose real carriers often hop as small polarons."}}, "run_times": {"this_property": ["r²SCAN single point with band energies, 4 runs (10 atoms, 80 k-points): from 9 s (bands at 320 k-points) to 12 s (bands at 293 k-points) on 16 vCPUs (Intel Xeon), summing to 42 s.", "BoltzTraP2, band interpolation and Boltzmann transport (10 atoms, 3 bands, 434 irreducible k-points): 4 s on 4 vCPUs (Intel Xeon).", "Together these used 11 vCPU-minutes."]}}